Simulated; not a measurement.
{"formula": "MgFeF4", "space_group": "Cmmm", "property": "lattice thermal conductivity", "of": {"temperature_K": 600}, "method": {"name": "the phonons' Boltzmann equation with three-phonon, four-phonon and isotope scattering but none by spins, and wave-like tunnelling between branches, on forces from r²SCAN+U", "program": "The DFT code, phono3py 4.13 and FourPhonon 1.3, with our own scripts for the force constants", "known_error": "In our tests near 300 K, some in PBEsol, crystals that were too anharmonic for this method or had imaginary modes came out at 0.3 to 4 times the measured value."}, "notes": ["The crystal is taken as perfectly ordered, and any mixing of its elements on one kind of site, as in a solid solution, would usually lower the conductivity, and greatly if their masses differ widely.", "An element's sites are numbered in the order in which the structure lists them.", "Wavevectors q are in the reciprocal axes of the conventional cell.", "The remaining notes are on the crystal's structure and ground state.", "In our tests on five chlorides and bromides, the gap in r²SCAN with a U was up to 1.5 eV too narrow. We have tested no fluoride, whose gap may be several eV too narrow.", "r²SCAN+U can choose the wrong magnetic order, or give one to a crystal that really has none."], "caution": "Some of these results are doubtful; see the notes after them.", "values": {"conductivity_W_per_m_K": null}, "structure": {"cell": {"a": 6.608, "b": 6.663, "c": 3.155}, "sites": [["Mg", "2a", 0, 0, 0], ["Fe", "2c", 0.5, 0, 0.5], ["F", "4h", 0.1928, 0, 0.5], ["F", "4i", 0, 0.2935, 0]], "relaxed_in": "r²SCAN+U (U = 2.5 eV on Fe)", "starting_structure": "a calculated one from the Open Quantum Materials Database"}, "ground_state": {"method": "r²SCAN+U", "program": "dft", "energy_above_hull_meV_per_atom": 13, "magnetic_order": "antiferromagnetic", "kind_of_order_is_decided_in_this_method": false}, "notes_on_the_results": {"notes": ["Those differ slightly, which adds to the error of any difference between the runs, and can by itself fail a check.", "The conductivity isn't settled, since in displacements as large as thermal motion's at 600 K the cubic forces are 30.2% of the harmonic ones, and we trust force constants of the lattice at rest only up to 30%. Its phonons' widths are on average 5.9% of their frequencies. The fitted force constants give no imaginary phonon.", "The solution itself came to 4.30 W/(m K), as a mean over directions. That and the figures below may be far off, and count as no values. In our tests, crystals that were too anharmonic mostly came out at 0.4 to 0.9 times their measured conductivities, but CuI at 4 times. The force constants were fitted to the forces in 76 randomly displaced supercells, with Born charges found by perturbation theory with PBEsol+U, on the crystal as relaxed in that, with a U of 3.5 eV on Fe.", "By direction, the solution came to 3.62 W/(m K) along a, 4.14 along b and 5.13 along c.", "The forces are those of the antiferromagnetic state that was calculated, at 0 K. Its spins or orbitals then have less symmetry than the crystal, so the fit averages the force constants over their domains, and misses the harmonic forces by 4.1%. Heat that the spins carry is left out, and so is their scattering of phonons. That scattering would lower the lattice's part, above all where the spins are disordered. In our test at 300 K, MnF₂, MnO and MnTe, and NiO and Fe₂O₃ with a U, came out at 0.7 to 1.4 times their measured conductivities, but Cr₂O₃ at 3.4 times.", "The heat capacity is 3.42 MJ/(m³ K). In displacements as large as classical thermal motion's, the cubic forces are 30% of the harmonic ones. The strongest bonds set that figure, which says little of a loosely held atom. Over all the modes, most of which carry little heat, the phonons' widths are on average 5.9% of their frequencies. Four-phonon collisions make 22% of the scattering of those that carry the heat.", "Half of the heat is carried by phonons below 109 cm⁻¹, and nine tenths below 300, in a spectrum that reaches 600. Half is carried by free paths of over 4.8 nm, in modes that hold 3.5% of the heat capacity. Half is carried by phonons that are faster than 3.1 km/s, and half by those that live longer than 1.5 ps. These medians follow whichever modes still carry the heat, so more scattering can raise them.", "By frequency, in steps of 50 cm⁻¹ from zero, the shares of the heat are 16, 28, 21, 12, 8, 5, 4 and 2%, with 4% above 400. By branch, counted from the lowest at each wavevector, the first 6 carry 24, 21, 8, 14, 5 and 5%, and the other 12 together 23%.", "These are the 8 modes with the largest shares of the heat on this mesh of 2,142 wavevectors, each with its number of equivalent wavevectors, its frequency, speed and lifetime, and their joint share: branch 2 at q = (0, 1/7, 0), ×2, 27 cm⁻¹, 3.7 km/s, 23 ps, 1.0%; branch 2 at q = (1/9, 1/7, 0), ×4, 42 cm⁻¹, 5.7 km/s, 6.1 ps, 1.0%; branch 3 at q = (1/9, 0, 0), ×2, 42 cm⁻¹, 7.4 km/s, 7.7 ps, 1.0%; branch 1 at q = (1/9, 1/7, 1/17), ×8, 33 cm⁻¹, 3.0 km/s, 12 ps, 0.9%; branch 3 at q = (1/9, 1/7, 0), ×4, 55 cm⁻¹, 6.4 km/s, 4.5 ps, 0.9%; branch 1 at q = (1/9, 0, 1/17), ×4, 25 cm⁻¹, 3.3 km/s, 19 ps, 0.9%; branch 2 at q = (0, 0, 1/17), ×2, 22 cm⁻¹, 3.5 km/s, 26 ps, 0.9%; branch 2 at q = (1/9, 1/7, 1/17), ×8, 46 cm⁻¹, 4.7 km/s, 4.5 ps, 0.9%. The modes nearest Γ also stand for the longer waves that the mesh misses, so their shares, and those of the lowest frequencies, depend on the mesh. The four-phonon rates are sampled at random, so the lifetime and share of a mode that is scattered mostly that way can be far off.", "It would be 30% higher without four-phonon scattering, the same with one isotope of each element, and the same by relaxation times, which treat every collision as resisting the flow. Tunnelling between modes gives 14% of it, or 0.62 W/(m K), which is left out of the shares of the heat above. Our own correction for the longest sound waves, which phono3py's mesh samples poorly, gives 5% of the conductivity. In grains of 100 nm, whose walls scatter every phonon, it is 3.92 W/(m K), or 91% as much. That includes 0.62 W/(m K) of tunnelling, which was calculated again with the walls' scattering added to the modes' widths. Of the heat in those grains, tunnelling aside, half is carried below 118 cm⁻¹ and nine tenths below 309, and the lowest three branches carry 49%. With tunnelling, the conductivity within such a grain is 3.27 W/(m K) along a, 3.74 along b and 4.75 along c. Tunnelling isn't calculated again for the mean values without four-phonon scattering and with one isotope of each element, but is held at 0.62 W/(m K).", "By the fitted force constants, the lowest optical mode at Γ is 66 cm⁻¹, with 100% of its kinetic energy on F (58% on F2 and 42% on F1); and the lowest mode of the waves that double the cell, at the zone-boundary point q = (1, 0, 0), is 82 cm⁻¹, moving the atoms mostly along a, with 53% of its kinetic energy on Fe, 26% on F (25% on F1) and 21% on Mg. A mode can be low because its atoms are heavy, so these shares needn't show which atom is held most loosely.", "At 600 K its phonons are strongly damped. Heat then also shifts their frequencies, which is left out, and can change the value by a third or more.", "A separate calculation of its harmonic spectrum, by frozen waves, found no imaginary mode at its own wavevectors.", "The remaining notes are on the crystal's structure and ground state.", "The magnetic order is undecided, since the lowest states are too close to rank with confidence.", "The gap depends on the order: in r²SCAN+U and on the same k-points, another state, with a net moment of 4.0 μB per formula unit, has a gap that is 0.19 eV narrower."]}, "run_times": {"this_property": ["Drawing of randomly displaced supercells: 2 s on 4 vCPUs (AMD EPYC).", "r²SCAN+U single point, 77 runs (spin-polarised): from 20 s (60 atoms, 4 k-points) to 2.7 min (60 atoms, 12 k-points) on 16 vCPUs (AMD EPYC), summing to 58 min.", "r²SCAN+U single point, 2 runs (36 atoms, 8 k-points, spin-polarised): 64 s to 3.2 min each on 4 vCPUs (AMD EPYC).", "r²SCAN+U single point (60 atoms, 2×2×2 k-mesh, spin-polarised): 21 min on 16 vCPUs (AMD EPYC).", "PBEsol+U single point, 5 runs (12 atoms, spin-polarised): from 6 s (32 k-points, light settings) to 24 s (270 k-points) on 4 vCPUs (AMD EPYC), summing to 57 s.", "PBEsol+U search for the lowest filling of the orbitals, 2 runs (12 atoms, 18 k-points, spin-polarised, light settings): 4 to 20 s each on 4 vCPUs (AMD EPYC).", "PBEsol+U relaxation (12 atoms, 72 k-points, spin-polarised, 5 steps): 9 s on 16 vCPUs (AMD EPYC).", "PBEsol+U single point with band energies, 2 runs (12 atoms, 270 k-points, spin-polarised): 8 s (bands at 25 k-points) and 11 s (bands at 147 k-points) on 16 vCPUs (AMD EPYC).", "PBEsol+U DFPT permittivity and Born charges with their ground state (12 atoms, 72 k-points, further k-points of its own for the field's response, spin-polarised): 28 s on 16 vCPUs (AMD EPYC).", "phono3py and FourPhonon, phonon Boltzmann transport with three-phonon scattering and randomly sampled four-phonon processes, after a fit of force constants to given forces (6 atoms, 2,142 three-phonon q-points): 7.7 min on 16 vCPUs (AMD EPYC).", "Together these used 24 vCPU-hours."]}}